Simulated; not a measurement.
{"formula": "TcBr4", "space_group": "Pbca", "property": "magnetic ordering temperature, exchange couplings and magnons", "method": {"name": "r²SCAN+rVV10 fit to collinear orders' energies, with a classical Monte Carlo", "program": "The DFT code and UppASD 6.0.2", "known_error": "On insulators in our tests, it came within a quarter of the measured ordering temperature for 8 of 17, and was mostly too high."}, "notes": ["These values belong to the calculated collinear order, which may well not be the real one, and another order would have others.", "The couplings are from the energies of collinear orders, with the relaxed crystal held. 12 runs were made, in cells of up to 80 atoms. The k-meshes have 4 to 8 points.", "The model leaves out anisotropy, which can hold a collinear order against a small gain.", "The Curie–Weiss temperature is much rougher than an ordering temperature, and can have the wrong sign where couplings compete.", "A coupling's neighbours are the number of such pairs that an atom of its first site has, on average.", "With the same couplings, quantum spins S would have mean-field and Curie–Weiss temperatures (S + 1)/S times as large as these classical ones.", "The remaining notes are on the crystal's structure and ground state.", "Without a U, the gap in r²SCAN+rVV10 of a compound with moments on an open d shell can be several times too narrow.", "r²SCAN+rVV10 can choose the wrong magnetic order, or give one to a crystal that really has none."], "caution": "Some of these results are doubtful; see the notes after them.", "structure": {"cell": {"a": 6.346, "b": 12.217, "c": 14.816}, "sites": [["Tc", "8c", 0.0947, 0.1295, 0.1787], ["Br", "8c", 0.0567, 0.7496, 0.9315], ["Br", "8c", 0.0776, 0.7466, 0.1915], ["Br", "8c", 0.2329, 0.5122, 0.309], ["Br", "8c", 0.2461, 0.0081, 0.0687]], "relaxed_in": "r²SCAN+rVV10", "starting_structure": "a measured one from the Crystallography Open Database"}, "values": {"neel_temperature_K": null, "mean_field_temperature_K": null, "curie_weiss_temperature_K": -52, "model_keeps_the_order": false, "magnon_bandwidth_meV": null, "mean_spins_with_what_they_induce_μB": {"Tc": 3.0}, "chief_couplings": [{"pair": "Tc–Tc", "distance_Å": 3.81, "neighbours": 2, "spins": "half opposed", "J_meV": 3.99}, {"pair": "Tc–Tc", "distance_Å": 6.29, "neighbours": 1, "spins": "opposed", "J_meV": -5.43}, {"pair": "Tc–Tc", "distance_Å": 6.35, "neighbours": 2, "spins": "opposed", "J_meV": -3.89}, {"pair": "Tc–Tc", "distance_Å": 6.42, "neighbours": 2, "spins": "half opposed", "J_meV": -1.9}, {"pair": "Tc–Tc", "distance_Å": 6.57, "neighbours": 2, "spins": "opposed", "J_meV": -0.64}, {"pair": "Tc–Tc", "distance_Å": 6.84, "neighbours": 2, "spins": "half opposed", "J_meV": -1.63}]}, "ground_state": {"method": "r²SCAN+rVV10", "program": "dft", "energy_above_hull_meV_per_atom": 0, "magnetic_order": "antiferromagnetic"}, "notes_on_the_results": {"notes": ["They are fitted to E = −Σ J e·e over pairs of unit vectors, so a positive J favours parallel spins. There are 7 couplings, out to 7.5 Å, which take in those of longer bonds. Of the couplings, 1 is too small to tell from none, and taken as none. The fit misses the energies by 0.45 meV per spin, where those energies span 20 meV per spin. So large a misfit could hide weak couplings that matter, so the results are rough.", "All of one atom's couplings add up to: Tc +14.5 meV. In such a sum each counts as positive where it favours this order. In the model, parallel spins lie 14 meV per spin above this order, with the structure held.", "Cooled in UppASD, the model ends in a spiral or canted state, 0.99 meV per spin below this order. That gain is 12.1% of the cooled state's energy. In that state the Tc–Tc pairs at 3.81 Å that are opposed in this order have a mean cosine of +0.26, and the Tc–Tc pairs at 6.42 Å that are parallel in this order have a mean cosine of −0.65.", "In a classical Monte Carlo (UppASD) the cooled state orders at 31 K, against 64 K in mean field. Since that state isn't the collinear order that was calculated, neither of its temperatures is given as a value."]}, "run_times": {"this_property": ["r²SCAN+rVV10 single point, 12 runs (spin-polarised): from 18 s to 38 s (both of those: 80 atoms, 4 k-points) on 16 vCPUs, summing to 4.9 min.", "UppASD, classical Heisenberg Monte Carlo temperature scan with the model's ground state (16 spins and 88 couplings per cell, supercells of some thousands of spins): 42 s on 16 vCPUs (Intel Xeon).", "Together these used 90 vCPU-minutes."]}}